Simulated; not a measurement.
{"formula": "Ba2TiGe2O8", "space_group": "P4bm", "property": "the electronic and static permittivities, Born charges and optical vibrations at Γ", "method": {"name": "the dielectric response, starting from the crystal as relaxed in B3LYP", "program": "our DFT code", "run_in": "B3LYP", "as_run": ["Our DFT code calculated the response to a field and the vibrations at Γ by perturbation theory in B3LYP, for the relaxed crystal. The force constants come from a coarser k-mesh than usual, and are corrected by the change that r²SCAN shows between the two."], "by_quantity": ["birefringence: B3LYP, of the electrons alone, at long wavelengths; in size", "refractive index: B3LYP, of the electrons alone, at long wavelengths"], "in_general": "Perturbation theory gives the electronic permittivity and, except in most magnets, the Born charges. Where it can't take the ground state's functional, another stands in. Harmonic vibrations give the ions' part. Against measurements, r²SCAN's electronic permittivity was typically 5% off (HSE06's 2%), at worst 31% high or 66% low, and the top frequency 3%. Across 120 crystals, r²SCAN's static permittivity was typically 4% off below 20, and 21% above. Our DFT code gives the electrons' response and force constants. A repeat uses VASP. Our own scripts take slopes where runs give only forces or Berry phases, impose symmetry and sum rules, find the modes, and apply Gonze and Lee's formulas."}, "notes": ["Our DFT code calculated the response to a field and the vibrations at Γ by perturbation theory in B3LYP, for the relaxed crystal. The force constants come from a coarser k-mesh than usual, and are corrected by the change that r²SCAN shows between the two."], "caution": "Some of these results are doubtful; see the notes after them.", "structure": {"cell": {"a": 8.819, "c": 5.498}, "sites": [["Ba", "4c", 0.1721, 0.6721, 0], ["Ti", "2a", 0, 0, 0.4364], ["Ge", "4c", 0.3676, 0.8676, 0.4738], ["O", "2a", 0, 0, 0.7411], ["O", "2b", 0.5, 0, 0.342], ["O", "4c", 0.371, 0.871, 0.7863], ["O", "8d", 0.0812, 0.1986, 0.3271]], "relaxed_in": "B3LYP", "starting_structure": "a measured one from the Crystallography Open Database"}, "values": {"electronic_permittivity": 3.08, "static_permittivity": null, "refractive_index": 1.754, "birefringence": 0.021, "lowest_optical_vibration_at_Γ_in_cm⁻¹": 25, "highest_vibration_at_Γ_without_the_longitudinal_shift_in_cm⁻¹": 914, "highest_vibration_at_Γ_with_the_longitudinal_shift_in_cm⁻¹": 950}, "notes_on_the_results": {"notes": ["Electronic permittivity ε∞, with the ions held: 3.10 in the plane of a and b and 3.03 along c, with a mean of 3.08. Well below the gap and above the vibrations, the mean gives a refractive index of 1.754, and the birefringence is 0.021, with the lower index for a field along c.", "Born charges in e, as means over directions, with their range over an element's sites: Ba +2.69, Ti +3.95, Ge +3.20, O −2.13 to −1.53.", "The static permittivity is too unsure to count as a result. It rests on a polar vibration so soft, at 30 cm⁻¹, that a small error in the forces would change it by more than a fifth. As calculated, the static permittivity would be 35.4 in the plane of a and b and 8.50 along c, with a mean of 26.4. The polar vibrations' mean frequency, weighted by what each adds and taken over inverse squares, is only roughly 35 cm⁻¹.", "Optical vibrations at Γ, without the longitudinal shift, run from 25 to 914 cm⁻¹, and number 75. The lowest one's kinetic energy is 100% Ba, and the highest one's 79% O and 18% Ti. With the field that a long polar wave brings, the highest frequency in any direction is 950 cm⁻¹."], "on_the_method": {"caveats": ["The static permittivity is too unsure to count as a result. It rests on a polar vibration so soft, at 30 cm⁻¹, that a small error in the forces would change it by more than a fifth."]}}, "run_times": {"this_calculation": ["Our DFT code, B3LYP DFPT Γ-point phonons with their ground state (26 atoms, 8 k-points): 64 min on 16 vCPUs (Intel Xeon).", "Our DFT code, r²SCAN DFPT Γ-point phonons with their ground state, 2 runs (26 atoms): 9.6 min (8 k-points) and 15 min (24 k-points) on 16 vCPUs (Intel Xeon).", "Our DFT code, B3LYP single point (26 atoms, 8 k-points): 41 s on 16 vCPUs (Intel Xeon).", "Our DFT code, B3LYP DFPT permittivity and Born charges with their ground state (26 atoms, 8 k-points): 9.3 min on 16 vCPUs (AMD EPYC).", "Together these used 26 vCPU-hours."]}}